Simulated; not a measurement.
{"case": "H as an interstitial at the interface of TiC(111) on 4H-SiC(000-1)", "method": "The results below are calculated by density functional theory, and not measured. Each follows the name of its functional. The learned potential PET-MAD relaxed 120 starting structures. From its lowest, the roomiest holes and displacements of the best, r²SCAN in our DFT code (PAW, 500 eV, Gaussian smearing of 0.1 eV) relaxed 25 to 0.02 eV/Å on a shifted 4×4 k-mesh, and gave the listed sites' values on 8×8. The slab has a dipole correction. Its two ends are held, at the distance that PET-MAD's relaxation or else the clean cell gave, unless r²SCAN's stress across it was over 0.3 GPa and so reset that. HSE06, also in our DFT code, ran on the whole cell at r²SCAN's structures. Its value is its difference from r²SCAN on 5×5, added to r²SCAN's. Taking that on 4×4 instead moves the energies and shifts that are given by up to 0.05 eV. For 4 of HSE06's sites our DFT code warned that a state with a gap or unpaired electrons might lie lower, which wasn't pursued. Band edges are the bulk crystal's in the same functional, placed in the cell by the potential at its atoms. For the lower density, only each region's lowest site, and any undistorted rival of a distorted one, were relaxed again by r²SCAN in a wider cell, with spin where they had it and values on 3×3. The meshes leave a change of under about 0.03 eV between the densities unresolved. A site has spin only where a moment is given. Nothing has spin–orbit coupling.", "check_against_measurements": "Too few measurements were found to check this method on compounds: r²SCAN missed 5 measured shifts of the barrier, all but one by hydrogen at an unknown density, by 0.06 eV (root mean square), against 0.14 eV for guessing no change. At contacts on Si and Ge the same method failed its checks of both segregation energies and shifts. No measurement tested a segregation or partition energy at a contact on a compound, which site is lowest, the barriers themselves, or any value in HSE06 or at the lower density.", "numerical_checks": "In 24 cases at contacts, r²SCAN single points in VASP came within 0.08 eV of our DFT code's for one segregation energy each and any shift, and a finer k-mesh moved those by up to 0.04 eV. A longer search found no lower site for that energy but for a form of Se in Si that only a dense sheet can take. A slab thinner by a fifth moved four dopants' energies at one contact by up to 0.07 eV from the semiconductor's interior and 0.13 eV from the metal's.", "limits": "This is one ordered interface at 0 K, with one dopant atom in each cell. It has no steps, dislocations, vacancies, clusters or second phases, which can dominate a real sample, and nothing tests whether so much of the dopant would dissolve.", "interface": "Calculated figures here are r²SCAN's, unless another method is named. TiC (rock salt, space group Fm-3m, with a = 4.33 Å before straining) is laid with its (111) face on 4H-SiC(000-1), and its [−1 0 1] direction along the semiconductor's [1 1 −2 0]. The semiconductor has r²SCAN's own lattice, and the contact is strained to fit it, by +0.6% both along that direction and across it. That leaves it under a mean tension of 2.2 GPa, which a relaxed film lacks. That stress lowers a dopant's energy inside the contact by about 0.07 eV for each 5 Å³ that it adds, and does the opposite for one that shrinks the crystal. This orientation was picked because it fits a small cell, and needn't be the one in which a real film grows. The 4H-SiC ends in a plane of 4 C. The next plane has 4 Ti, and the one over it 4 C. The bonds from the semiconductor to the contact, up to 1.2 times the sum of the covalent radii, are 12 C–Ti of 2.45 Å and 12 Si–Ti of 2.94 Å. The slab has 23 Å of the semiconductor under 16 Å of the contact. The contact's far face is held on the strained crystal's sites, and is bare. Hydrogen closes every bond of the semiconductor's far face. A thick or doped crystal would screen the semiconductor's polarisation, but this slab doesn't, so an electron's energy rises by 0.025 eV for each Å of depth. The learned potential PET-MAD searched over where the contact begins and how the two lie, and r²SCAN relaxed 3 of its lowest structures. The lowest of those was taken, with chemical potentials in the middle of their range. Short anneals with that potential then found no lower arrangement of the same atoms. The search may have missed a lower structure, and kept only abrupt ones, so any mixing or further reaction of the two crystals is left out. The structure wasn't compared with a measured one.", "definitions": "The segregation energy is that of the cell with H on the lowest site found at the interface, less that with it on the lowest found in one side's interior, both as an interstitial. It is negative where the dopant prefers the interface, which reaches from about 2.4 Å under the boundary to 3.9 Å over it. The boundary is the height at which 4H-SiC, below, meets TiC. The energies in sites count from that lowest site at the interface. Every cell is neutral and has one dopant, so in an interior too the dopants form a sheet. Its carriers can pass to the other side, 1 to 2 nm away, so that reference isn't a bulk crystal's at a set Fermi level. The shift is the doped cell's barrier for electrons less the clean cell's, from the electrostatic potential at the deep atoms of each side, so that it includes any band bending in the first 1 to 2 nm. The barrier for holes changes by as much the other way. A barrier lies between the Fermi level and a band edge of bulk 4H-SiC, and is negative where the Fermi level is in that band. It wasn't tried in place of Si, C or Ti, where it may lie lower.", "warnings": ["Inside 4H-SiC the dopant trades some charge with TiC, which lowers that reference by an amount that depends on its depth and density.", "Some of these results are doubtful; see the notes after them."], "dopant_density_in_1e14_per_cm2": 3.05, "segregation_energy_eV": {"from the interior of 4H-SiC": {"r2SCAN": -1.89, "HSE06": -1.96}, "from the interior of TiC": {"r2SCAN": 0.16, "HSE06": 0.19}}, "electron_barrier_shift_eV": {"r2SCAN": 0.07, "HSE06": 0.09}, "lowest_site_at_the_interface": {"relaxed_in": "r2SCAN", "place": "the interface", "sort": "as an interstitial", "height_over_the_boundary_A": 4.1, "neighbours": "1 C at 1.14 Å and 3 Ti at 1.85 to 1.87 Å"}, "partition_energy_eV": {"inside TiC less inside 4H-SiC": {"r2SCAN": -2.05, "HSE06": -2.15}}, "barriers_eV": {"r2SCAN": {"clean": {"for electrons": 0.42, "for holes": 2.18}, "doped": {"for electrons": 0.49, "for holes": 2.11}}, "HSE06": {"clean": {"for electrons": 0.42, "for holes": 2.72}, "doped": {"for electrons": 0.51, "for holes": 2.63}}}, "at_a_lower_density_in_r2SCAN": {"dopant_density_in_1e14_per_cm2": 0.76, "segregation_energy_eV": {"from the interior of 4H-SiC": -1.38, "from the interior of TiC": 0.18}, "electron_barrier_shift_eV": 0.02, "neighbours_at_the_interface": "1 C at 1.14 Å and 3 Ti at 1.85 to 1.87 Å"}, "sites": [{"relaxed_in": "r2SCAN", "place": "the interior of 4H-SiC", "sort": "as an interstitial", "height_over_the_boundary_A": -12.2, "neighbours": "3 Si at 1.83 to 1.84 Å", "counts_as_the_interface": false, "energy_eV": {"r2SCAN": 1.89, "HSE06": 1.96}, "raises_the_upper_ends_levels_against_the_lowers_by_eV": {"r2SCAN": -1.35}}, {"relaxed_in": "r2SCAN", "place": "the interface", "sort": "as an interstitial", "height_over_the_boundary_A": 2.4, "neighbours": "1 C at 1.16 Å and 3 Ti at 1.82 to 1.84 Å", "counts_as_the_interface": true, "energy_eV": {"r2SCAN": 0.35}, "electron_barrier_shift_eV": {"r2SCAN": 0.05}}, {"relaxed_in": "r2SCAN", "place": "the interface", "sort": "as an interstitial", "height_over_the_boundary_A": 3.1, "neighbours": "1 C at 1.17 Å and 3 Ti at 1.84 Å", "counts_as_the_interface": true, "energy_eV": {"r2SCAN": 0.21}, "electron_barrier_shift_eV": {"r2SCAN": 0.05}}, {"relaxed_in": "r2SCAN", "place": "the interface", "sort": "as an interstitial", "height_over_the_boundary_A": 3.4, "neighbours": "1 C at 1.14 Å and 3 Ti at 1.86 Å", "counts_as_the_interface": true, "energy_eV": {"r2SCAN": 0.04, "HSE06": 0.03}, "electron_barrier_shift_eV": {"r2SCAN": 0.07, "HSE06": 0.09}}, {"relaxed_in": "r2SCAN", "place": "the interface", "sort": "as an interstitial", "height_over_the_boundary_A": 4.1, "neighbours": "1 C at 1.14 Å and 3 Ti at 1.85 to 1.87 Å", "counts_as_the_interface": true, "energy_eV": {"r2SCAN": 0.0, "HSE06": 0.0}, "electron_barrier_shift_eV": {"r2SCAN": 0.07, "HSE06": 0.09}}, {"relaxed_in": "r2SCAN", "place": "the interior of TiC", "sort": "as an interstitial", "height_over_the_boundary_A": 8.4, "neighbours": "1 C at 1.13 Å and 3 Ti at 1.85 to 1.86 Å", "counts_as_the_interface": false, "energy_eV": {"r2SCAN": -0.15}}, {"relaxed_in": "r2SCAN", "place": "the interior of TiC", "sort": "as an interstitial", "height_over_the_boundary_A": 9.8, "neighbours": "1 C at 1.14 Å and 3 Ti at 1.87 Å", "counts_as_the_interface": false, "energy_eV": {"r2SCAN": -0.16, "HSE06": -0.19}}], "change_in_an_electrons_potential_energy": {"about": "In r²SCAN, with the dopant on that lowest site: the median over the other atoms in slices of 4 Å, against the deep atoms of 4H-SiC.", "height_over_the_boundary_A": [-24, -22, -18, -15, -10, -5, -2, 2, 6, 10, 14, 17], "eV": [0.0, 0.0, 0.0, 0.0, 0.0, 0.0, 0.0, -0.04, -0.13, -0.07, -0.06, -0.05]}, "structures": {"about": "Cartesian positions in Å, both relaxed in r²SCAN. The doped one has the lowest site at the interface, and began from PET-MAD's relaxed structure. Atoms count from 1.", "cell": [[6.1552, 0.0, 0.0], [3.0776, 5.3306, 0.0], [0.0, 0.0, 55.5442]], "boundary_z": 32.15, "held_atoms": [6, 7, 14, 15, 22, 23, 30, 31, 33, 34, 35, 36, 118, 119, 125, 126, 132, 133, 139, 140], "clean": ["Si 9.221 5.322 15.537", "C 9.221 5.321 13.645", "Si 4.604 0.879 13.018", "C 4.604 0.879 11.133", "Si 3.065 1.767 10.498", "C 3.064 1.767 8.605", "Si 4.603 0.878 7.989", "C 4.605 0.880 16.171", "Si 7.683 2.657 15.537", "C 7.682 2.656 13.645", "Si 6.143 3.545 13.018", "C 6.142 3.544 11.133", "Si 4.604 4.432 10.498", "C 4.603 4.432 8.604", "Si 6.142 3.543 7.989", "C 6.144 3.545 16.171", "Si 6.144 5.322 15.537", "C 6.143 5.321 13.645", "Si 1.527 0.879 13.018", "C 1.526 0.879 11.133", "Si 6.142 1.767 10.498", "C 6.142 1.767 8.605", "Si 1.525 0.878 7.989", "C 1.528 0.880 16.171", "Si 4.605 2.657 15.537", "C 4.604 2.656 13.645", "Si 3.065 3.545 13.018", "C 3.065 3.544 11.133", "Si 7.681 4.432 10.498", "C 7.681 4.432 8.604", "Si 3.064 3.543 7.989", "C 3.066 3.545 16.171", "H 4.603 0.879 6.500", "H 6.142 3.544 6.500", "H 1.525 0.878 6.500", "H 3.064 3.544 6.500", "C 3.067 1.769 18.684", "Si 4.606 0.880 18.057", "C 4.606 4.434 18.684", "Si 6.145 3.545 18.056", "C 6.145 1.769 18.684", "Si 1.528 0.880 18.056", "C 7.683 4.434 18.684", "Si 3.067 3.545 18.057", "Si 9.224 5.324 25.614", "C 9.223 5.323 23.723", "Si 4.607 0.881 23.095", "C 4.606 0.881 21.210", "Si 3.068 1.769 20.576", "C 4.610 0.883 31.307", "Si 3.072 1.772 30.651", "C 3.070 1.770 28.759", "Si 4.608 0.882 28.135", "C 4.608 0.882 26.249", "Ti 7.701 2.667 32.985", "C 3.080 1.777 34.070", "Ti 6.160 3.555 35.390", "C 7.698 2.666 36.597", "Ti 4.620 4.443 37.843", "Si 7.685 2.658 25.614", "C 7.685 2.658 23.723", "Si 6.146 3.546 23.095", "C 6.145 3.546 21.210", "Si 4.606 4.434 20.576", "C 6.149 3.548 31.307", "Si 4.611 4.437 30.651", "C 4.608 4.436 28.759", "Si 6.147 3.547 28.135", "C 6.147 3.547 26.249", "Ti 9.239 5.333 32.985", "C 4.619 4.442 34.070", "Ti 4.621 0.890 35.390", "C 9.237 5.331 36.598", "Ti 3.081 1.778 37.843", "Si 6.146 5.324 25.614", "C 6.146 5.323 23.723", "Si 1.529 0.881 23.095", "C 1.529 0.881 21.210", "Si 6.145 1.769 20.576", "C 1.532 0.883 31.308", "Si 6.150 1.772 30.651", "C 6.147 1.770 28.759", "Si 1.531 0.882 28.135", "C 1.530 0.882 26.249", "Ti 4.623 2.668 32.985", "C 6.158 1.777 34.070", "Ti 3.082 3.555 35.390", "C 4.620 2.666 36.597", "Ti 7.697 4.443 37.843", "Si 4.608 2.658 25.614", "C 4.607 2.658 23.723", "Si 3.068 3.546 23.095", "C 3.068 3.546 21.210", "Si 7.684 4.434 20.576", "C 3.071 3.548 31.308", "Si 7.689 4.437 30.651", "C 7.686 4.436 28.759", "Si 3.070 3.547 28.135", "C 3.069 3.547 26.249", "Ti 6.162 5.333 32.985", "C 7.697 4.442 34.070", "Ti 1.543 0.890 35.390", "C 6.159 5.331 36.597", "Ti 6.159 1.778 37.843", "C 1.540 0.888 39.093", "Ti 4.616 2.664 40.321", "C 3.079 3.554 39.093", "Ti 6.155 5.329 40.321", "C 4.618 0.888 39.093", "Ti 7.694 2.664 40.321", "C 6.157 3.554 39.093", "Ti 9.232 5.329 40.321", "C 6.152 1.774 41.585", "Ti 3.070 3.548 42.807", "C 4.608 2.660 44.081", "Ti 7.678 4.432 45.299", "C 3.065 3.546 46.578", "Ti 6.136 5.319 47.799", "C 7.675 4.431 49.044", "C 7.691 4.440 41.585", "Ti 1.531 0.883 42.807", "C 6.147 5.325 44.081", "Ti 6.139 1.767 45.299", "C 1.526 0.881 46.578", "Ti 4.597 2.654 47.799", "C 6.136 1.766 49.044", "C 3.075 1.774 41.585", "Ti 6.147 3.548 42.807", "C 7.685 2.660 44.081", "Ti 4.600 4.432 45.299", "C 6.142 3.546 46.578", "Ti 9.214 5.319 47.799", "C 4.597 4.431 49.044", "C 4.614 4.440 41.585", "Ti 4.608 0.883 42.807", "C 9.224 5.325 44.081", "Ti 3.061 1.767 45.299", "C 4.604 0.881 46.577", "Ti 7.675 2.654 47.799", "C 3.059 1.766 49.044"], "doped": ["Si 9.217 5.324 15.495", "C 9.218 5.323 13.604", "Si 4.601 0.881 12.977", "C 4.602 0.880 11.093", "Si 3.063 1.768 10.458", "C 3.064 1.767 8.566", "Si 4.603 0.878 7.951", "C 4.601 0.882 16.129", "Si 7.678 2.659 15.495", "C 7.679 2.658 13.604", "Si 6.140 3.546 12.977", "C 6.141 3.545 11.093", "Si 4.602 4.433 10.458", "C 4.603 4.432 8.566", "Si 6.142 3.544 7.951", "C 6.139 3.548 16.129", "Si 6.139 5.324 15.495", "C 6.140 5.323 13.604", "Si 1.524 0.881 12.977", "C 1.525 0.880 11.093", "Si 6.141 1.768 10.458", "C 6.142 1.767 8.566", "Si 1.525 0.878 7.951", "C 1.523 0.882 16.129", "Si 4.601 2.659 15.495", "C 4.601 2.658 13.604", "Si 3.063 3.546 12.977", "C 3.063 3.545 11.093", "Si 7.680 4.433 10.458", "C 7.681 4.432 8.566", "Si 3.064 3.543 7.951", "C 3.062 3.548 16.129", "H 4.603 0.879 6.462", "H 6.142 3.544 6.462", "H 1.525 0.879 6.462", "H 3.064 3.544 6.462", "C 3.061 1.772 18.640", "Si 4.600 0.883 18.013", "C 4.600 4.437 18.640", "Si 6.139 3.548 18.013", "C 6.138 1.772 18.640", "Si 1.522 0.883 18.013", "C 7.677 4.437 18.640", "Si 3.061 3.548 18.013", "Si 9.211 5.328 25.567", "C 9.213 5.327 23.676", "Si 4.597 0.885 23.049", "C 4.598 0.884 21.165", "Si 3.060 1.773 20.531", "C 4.588 0.886 31.257", "Si 3.051 1.774 30.600", "C 3.053 1.774 28.709", "Si 4.593 0.886 28.086", "C 4.595 0.886 26.201", "Ti 7.670 2.663 32.931", "C 3.051 1.776 34.027", "Ti 6.094 3.491 35.293", "C 7.682 2.658 36.579", "Ti 4.604 4.430 37.830", "Si 7.673 2.662 25.567", "C 7.674 2.662 23.676", "Si 6.136 3.550 23.049", "C 6.137 3.550 21.165", "Si 4.598 4.438 20.531", "C 6.127 3.552 31.258", "Si 4.590 4.441 30.601", "C 4.592 4.440 28.709", "Si 6.132 3.551 28.086", "C 6.134 3.551 26.201", "Ti 9.208 5.326 32.930", "C 4.589 4.441 34.028", "Ti 4.624 0.944 35.301", "C 9.222 5.327 36.578", "Ti 3.073 1.781 37.830", "Si 6.134 5.328 25.567", "C 6.135 5.327 23.676", "Si 1.519 0.885 23.049", "C 1.521 0.884 21.165", "Si 6.137 1.773 20.531", "C 1.511 0.886 31.258", "Si 6.129 1.775 30.602", "C 6.131 1.774 28.710", "Si 1.515 0.886 28.085", "C 1.517 0.886 26.201", "Ti 4.577 2.671 32.918", "C 6.126 1.777 34.025", "Ti 3.042 3.557 35.351", "C 4.597 2.664 36.570", "Ti 7.722 4.421 37.904", "Si 4.595 2.662 25.567", "C 4.597 2.662 23.676", "Si 3.058 3.550 23.049", "C 3.059 3.550 21.165", "Si 7.676 4.438 20.531", "C 3.051 3.551 31.256", "Si 7.668 4.440 30.603", "C 7.670 4.439 28.711", "Si 3.054 3.551 28.086", "C 3.056 3.551 26.201", "Ti 6.128 5.329 32.937", "C 7.664 4.442 34.023", "Ti 1.506 0.889 35.328", "C 6.097 5.355 36.593", "Ti 6.155 1.770 37.824", "C 1.535 0.883 39.081", "Ti 4.618 2.660 40.327", "C 3.073 3.548 39.093", "Ti 6.151 5.327 40.328", "C 4.614 0.881 39.086", "Ti 7.691 2.654 40.333", "C 6.153 3.547 39.086", "Ti 9.237 5.332 40.334", "C 6.151 1.770 41.582", "Ti 3.071 3.547 42.814", "C 4.608 2.658 44.080", "Ti 7.681 4.433 45.304", "C 3.064 3.545 46.578", "Ti 6.136 5.320 47.799", "C 7.675 4.431 49.044", "C 7.690 4.436 41.586", "Ti 1.534 0.882 42.819", "C 6.146 5.323 44.080", "Ti 6.141 1.768 45.303", "C 1.526 0.880 46.579", "Ti 4.597 2.654 47.799", "C 6.136 1.766 49.044", "C 3.073 1.771 41.581", "Ti 6.150 3.548 42.816", "C 7.685 2.657 44.080", "Ti 4.603 4.432 45.303", "C 6.142 3.545 46.578", "Ti 9.214 5.320 47.799", "C 4.597 4.431 49.044", "C 4.612 4.436 41.581", "Ti 4.610 0.881 42.815", "C 9.225 5.324 44.080", "Ti 3.064 1.768 45.304", "C 4.603 0.880 46.578", "Ti 7.675 2.654 47.799", "C 3.059 1.766 49.044", "H 7.019 4.806 36.211"]}, "notes_on_the_results": {"warnings": ["The clean cell has a built-in field, so its band edges are followed to the boundary, and in r²SCAN its barriers change by 0.02 eV for each Å by which that is placed differently.", "In r²SCAN the segregation energy from 4H-SiC changes by +0.51 eV at the lower density, so the main value isn't a lone dopant's.", "In r²SCAN H lies lower inside TiC than on any site that was found at the interface.", "With spin, a site in the interior of 4H-SiC kept a moment, but the metal turned magnetic too. It is given without spin, and so lies somewhat too high."]}, "run_times": ["r²SCAN relaxation in our DFT code, 37 runs (140 to 141 atoms): 109 to 883 s each on 16 vCPUs (AMD EPYC, Intel Xeon).", "search of the dopant's sites with the learned potential PET-MAD (140 atoms): 257 s on 16 vCPUs (AMD EPYC).", "r²SCAN single point in our DFT code, 18 runs (140 to 141 atoms): 85 to 602 s each on 16 vCPUs (AMD EPYC).", "HSE06 single point in our DFT code, 10 runs (140 to 141 atoms): 217 to 748 s each on 32 vCPUs (AMD EPYC).", "r²SCAN relaxation in our DFT code, 4 runs (560 to 561 atoms): 181 to 1,501 s each on 32 vCPUs (AMD EPYC, Intel Xeon).", "r²SCAN single point in our DFT code, 4 runs (560 to 561 atoms): 313 to 795 s each on 32 vCPUs (AMD EPYC).", "r²SCAN band edges of a bulk crystal in our DFT code, 2 runs (8 atoms): 7 s each on 16 vCPUs (AMD EPYC).", "HSE06 band edges of a bulk crystal in our DFT code (8 atoms): 13 s on 16 vCPUs (AMD EPYC)."]}